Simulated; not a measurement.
{"formula": "LaAl3O6", "space_group": "C2/c", "property": "lattice thermal conductivity", "of": {"temperature_K": 300}, "method": {"name": "the phonons' Boltzmann equation by relaxation times, with three-phonon and isotope scattering, and wave-like tunnelling between branches, on forces from r²SCAN", "program": "The DFT code and phono3py 4.13, with our own scripts for the force constants", "known_error": "In our tests near 300 K, some in PBEsol, crystals that were too anharmonic for this method or had imaginary modes came out at 0.3 to 4 times the measured value."}, "notes": ["The crystal is taken as perfectly ordered, and any mixing of its elements on one kind of site, as in a solid solution, would usually lower the conductivity, and greatly if their masses differ widely.", "An element's sites are numbered in the order in which the structure lists them.", "Wavevectors q are in the reciprocal axes of the conventional cell.", "The remaining notes are on the crystal's structure and ground state.", "The gap in r²SCAN is typically 20 to 30% too narrow, by our tests."], "caution": "Some of these results are doubtful; see the notes after them.", "structure": {"cell": {"a": 10.785, "b": 8.888, "c": 6.23, "beta": 119.04}, "sites": [["La", "4e", 0, 0.1851, 0.25], ["Al", "4e", 0, 0.8084, 0.25], ["Al", "8f", 0.2042, 0.4411, 0.1754], ["O", "8f", 0.103, 0.2841, 0.0214], ["O", "8f", 0.1097, 0.0804, 0.6807], ["O", "8f", 0.1725, 0.4291, 0.4356]], "relaxed_in": "r²SCAN", "starting_structure": "a calculated one from the Alexandria database"}, "values": {"conductivity_W_per_m_K": null}, "ground_state": {"method": "r²SCAN", "program": "dft", "energy_above_hull_meV_per_atom": 103, "magnetic_order": "none"}, "notes_on_the_results": {"notes": ["The conductivity isn't settled, since the fitted force constants give imaginary phonons, among them a long sound wave of 7i cm⁻¹ at q = (0, 1/6, 0) (in the Brillouin zone of C2/c), with 59% of its kinetic energy on La, 26% on O (10% on O3) and 15% on Al (10% on Al2), which may be the fit's error or a real instability.", "With the imaginary modes simply left out, phono3py gives 3.2 W/(m K) at 300 K, as a mean over directions, with principal values from 1.8 to 4.7. That is by relaxation times and tunnelling, and without four-phonon scattering. It may be far off, and counts as no value. In our test in DFT, five real crystals with modes of up to 110i cm⁻¹ came out at 0.3 to 1.9 times their measured conductivities.", "Its harmonic spectrum, by frozen waves, leaves it unsettled whether any mode is imaginary. The lowest came out at 6i cm⁻¹ at q = (0, 1/4, 0)."]}, "run_times": {"this_property": ["Drawing of randomly displaced supercells: 3 s on 4 vCPUs (AMD EPYC).", "r²SCAN single point, 58 runs: from 7 s (100 atoms, 2 k-points) to 24 s (100 atoms, 2×2×2 k-mesh) on 16 vCPUs (AMD EPYC), summing to 13 min.", "r²SCAN single point, 16 runs: from 13 s (60 atoms, 4 k-points) to 27 s (80 atoms, 2 k-points) on 4 vCPUs (AMD EPYC), summing to 5.8 min.", "r²SCAN DFPT permittivity and Born charges with their ground state (20 atoms, 36 k-points, further k-points of its own for the field's response): 31 s on 16 vCPUs (AMD EPYC).", "phono3py, harmonic phonons, after a fit of force constants to given forces (20 atoms, 350 q-points): 2.1 min on 16 vCPUs (AMD EPYC).", "phono3py, phonon Boltzmann transport by relaxation times with three-phonon scattering, after a fit of force constants to given forces (20 atoms, 350 q-points): 3.8 min on 16 vCPUs (Intel Xeon).", "Together these used 5.4 vCPU-hours."]}}